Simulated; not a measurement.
{"formula": "Ba3NbV2O9", "space_group": "Cm", "property": "band gap", "method": {"name": "HSE06, without phonons or spin–orbit coupling", "program": "dft", "known_error": "In our tests on seven magnetic oxides of Ti or V, HSE06's gap was 0.9 to 2.2 eV wider than the measured one."}, "notes": ["Whether the gap is direct is judged in the zone of the magnetic cell, which is twice as large as the crystal's primitive cell and folds its bands.", "HSE06 can hold up moments and open a false gap in a compound that is really a metal, as many with one d electron or a mixed valence are.", "The remaining notes are on the crystal's structure and ground state.", "r²SCAN+U can choose the wrong magnetic order, or give one to a crystal that really has none.", "With a U, an order of the d orbitals can distort a crystal far more than it really does."], "caution": "The crystal's structure or ground state is in some doubt; see the notes after the results.", "values": {"band_gap_eV": 2.24, "gap_type": "indirect", "least_direct_gap_eV": 2.33, "sizes_of_the_largest_moments_within_atomic_spheres_μB": {"V": 1.47}}, "structure": {"cell": {"a": 9.846, "b": 5.679, "c": 6.965, "beta": 90.03}, "sites": [["Ba", "2a", 0, 0, 0], ["Ba", "2a", 0.3323, 0, 0.6701], ["Ba", "2a", 0.666, 0, 0.3326], ["Nb", "2a", 0.0001, 0, 0.4997], ["V", "2a", 0.3301, 0, 0.1598], ["V", "2a", 0.6666, 0, 0.8482], ["O", "2a", 0.1611, 0, 0.335], ["O", "2a", 0.5113, 0, 0.9872], ["O", "2a", 0.8266, 0, 0.6682], ["O", "4b", 0.0808, 0.2469, 0.6667], ["O", "4b", 0.2522, 0.2521, 0.9991], ["O", "4b", 0.4151, 0.2494, 0.334]], "relaxed_in": "r²SCAN+U (U = 1 eV on V)", "starting_structure": "a calculated one from the Alexandria database"}, "ground_state": {"method": "r²SCAN+U", "program": "dft", "energy_above_hull_meV_per_atom": 19, "band_gap_eV": 1.08, "magnetic_order": "antiferromagnetic", "kind_of_order_is_decided_in_this_method": false}, "notes_on_the_results": {"notes": ["The remaining notes are on the crystal's structure and ground state.", "The crystal's relaxation began in space group P-3m1 with 15 atoms in the primitive cell, and didn't keep that symmetry.", "The lowest calculated mixture of competing phases rests on the fitted energy of V, with which that metal's compounds are usually off by 0.1 eV for each of its atoms, and seldom by over 0.3. Alloys and other metal-rich compounds of V are left out in r²SCAN+U, and one of them might lower the mixture.", "Against the structure on which the magnetic orders were first compared, the lowest one's relaxation shifts atoms by up to 0.08 Å."]}, "run_times": {"this_property": ["HSE06 single point with band energies (30 atoms, 18 k-points, bands at 7 k-points, spin-polarised): 2.1 min on 16 vCPUs (AMD EPYC)."]}}